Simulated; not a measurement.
{"material": "amorphous SiO₂/largely crystalline HfO₂ with an oxide layer of 75% Sn and 25% Lu", "family": "dipole layers between amorphous silica and largely crystalline hafnia", "design": {"dopant": "Lu", "codopant": "Sn", "share": 75}, "added_cations_1e14_per_cm2": {"Lu": 1.81, "Sn": 5.44}, "method": "Learned potentials made this structure. NEP89 quenched the two films, and PET-MAD relaxed them, and then, with every mass set to 25 u, melted the middle of the stack at 5000 K, held it at 3200 K for 4.5 ps, cooled it to 1400 K in 9 ps and then to 100 K, and relaxed it. r²SCAN at 500 eV (PAW, Γ point, dipole correction) then relaxed it for up to 12 steps, towards 0.12 eV/Å. Atoms tagged 0 stayed where the potentials put them, and those tagged 2 moved as one body. The undoped stacks' and crystalline oxides' values were calculated beforehand in the DFT code, with the same PAW files. A threshold shift is the vacuum step of a blank, which is the same stack with a layer of HfO₂, less this stack's.", "check_against_measurements": "This method missed its check: for six elements, differences between mean shifts were 0.32 V off, where 0.25 was allowed and predicting no change gives 0.44. That supports a large change's direction, and not its size. The other quantities are unchecked. No measured shift was compared for Lu. No measured shift was compared for Sn.", "limits": "There is no silicon channel, gate metal or fixed charge, and the layer was put at the interface by hand. The potentials have no explicit long-range electrostatics. PET-MAD's energies favour large dipoles more than r²SCAN's do, so it probably exaggerates differences between layers. The slab's free faces can set its gap. The melt's height is fixed by an assumed volume for each oxide, which the added thickness mostly repeats.", "note": "This is one small glass. Its step scatters from glass to glass by 0.6 to 1.2 V, depending on the layer, so only the mean of many is a prediction. A state's shares are as the DFT code divides it among the atoms, and another division would give other shares.", "zero_of_the_shifts": "The blank only adds HfO₂ to HfO₂, which should shift nothing, yet its vacuum step lies 0.26 ± 0.05 V from that of the stack with no layer, for an unknown cause. So the zero of these shifts is unsure by about that much, and those from the blank were mostly more negative than the measured ones. This layer's mean shift is negative from the blank and positive from the stack with no layer, so the calculation doesn't show which way it moves a threshold.", "threshold_shift_of_all_cells_V": {"mean": -0.09, "standard_error": 0.071, "cells": 122, "mean_from_the_stack_with_no_layer": 0.162}, "r2SCAN": {"vacuum_step_hafnia_less_silica_eV": -0.58, "slab_gap_eV": 2.43, "highest_filled_state_shares": {"O": 0.94, "Si": 0.0, "Hf": 0.06, "Sn": 0.0, "Lu": 0.0}, "lowest_empty_state_shares": {"O": 0.58, "Si": 0.05, "Hf": 0.04, "Sn": 0.33, "Lu": 0.01}, "threshold_shift_V": -0.565, "largest_force_left_eV_per_angstrom": 0.1, "dopants": {"Lu": {"effective_coordination_number": 5.46, "oxygen_bond_angstrom": 2.195, "share_of_its_oxygens_on_Si": 0.42, "share_of_its_oxygens_on_Hf": 0.58}, "Sn": {"effective_coordination_number": 5.02, "oxygen_bond_angstrom": 2.039, "share_of_its_oxygens_on_Si": 0.33, "share_of_its_oxygens_on_Hf": 0.7}}, "Si_O_Si_bridges": 42, "oxygens_on_one_Si": 13, "O_O_bonds": 0}, "structure_from_the_learned_potentials": {"cell_angstrom": [10.5, 10.5, 29.0], "elements": "O O O O O O O O O Si O O Si Si O Si Si Si O O O O O O O Si O O O O O Si O O O O O O O O O O Si Si Si O Si O O O Si O O O Si Si O O Si Si Si O Si O Si Si O O Si O Si Si O Hf O O Hf Hf Hf O O Hf Hf O O O O Hf O O O O Hf Hf Hf Hf Hf O O O O Hf Hf O O O Hf O Hf O O O Hf Hf O O Hf O O Hf O Hf O O O Hf Hf O O O O O O Hf O O O O O O O O O O Sn Lu O Sn O O O O O O O O Sn O Lu O Sn Sn O O O Sn O", "tags": "01101110110101000101001000100111001000011100110111111101000100000100111121112212122111121122111111222112222212221121222222121221111122122212111111111111111111111111111", "positions_angstrom": [[2.528, 2.356, 7.686], [3.509, 0.265, 12.647], [7.714, 4.7, 11.884], [9.384, 2.866, 5.413], [4.346, 0.604, 15.231], [8.769, 1.58, 12.098], [9.738, 0.642, 10.154], [5.701, 1.542, 8.071], [4.089, 1.942, 10.128], [2.435, 8.339, 9.62], [9.777, 0.232, 5.683], [2.458, 7.65, 11.074], [1.121, 2.605, 8.46], [7.421, 4.072, 13.382], [4.651, 5.591, 5.143], [5.046, 5.304, 8.297], [5.757, 1.38, 6.458], [10.151, 9.722, 9.596], [10.267, 6.33, 7.498], [6.736, 2.606, 13.121], [6.161, 8.542, 7.801], [0.676, 4.146, 8.303], [1.39, 3.899, 13.945], [8.3, 8.687, 6.131], [2.06, 7.514, 8.284], [2.782, 2.344, 6.067], [6.628, 10.491, 12.271], [6.246, 7.569, 5.358], [6.214, 5.723, 7.266], [9.652, 8.395, 10.414], [1.358, 9.634, 9.682], [9.172, 4.874, 11.231], [2.756, 3.814, 5.379], [6.211, 10.37, 5.984], [6.687, 2.016, 10.499], [10.495, 1.789, 7.618], [9.468, 9.701, 8.137], [2.093, 6.323, 5.974], [4.251, 1.66, 5.845], [3.881, 9.064, 9.324], [1.147, 2.151, 10.018], [6.254, 8.717, 10.343], [6.706, 8.83, 6.304], [8.045, 3.649, 5.999], [6.389, 8.901, 11.954], [6.3, 4.913, 14.193], [3.29, 5.213, 5.962], [6.92, 2.158, 16.013], [4.145, 3.59, 14.973], [4.869, 6.66, 9.205], [7.169, 1.507, 11.972], [5.502, 4.003, 9.147], [0.753, 1.066, 12.278], [9.797, 6.234, 12.126], [1.117, 7.121, 7.013], [3.304, 10.471, 14.184], [1.428, 1.684, 5.418], [7.371, 4.934, 5.171], [9.78, 4.975, 8.265], [10.172, 1.822, 11.255], [6.162, 5.963, 5.66], [6.855, 2.518, 6.023], [9.676, 9.382, 6.566], [8.59, 4.231, 7.439], [10.389, 1.69, 5.987], [5.319, 8.236, 9.142], [3.717, 4.89, 7.492], [0.492, 8.458, 6.321], [4.677, 5.044, 14.351], [9.164, 5.374, 9.705], [5.464, 2.382, 9.472], [9.343, 7.932, 11.946], [3.505, 9.14, 23.857], [7.033, 4.529, 18.622], [10.412, 0.371, 20.162], [3.969, 5.511, 12.97], [1.756, 2.74, 23.427], [1.756, 7.989, 23.424], [3.664, 4.444, 18.52], [7.008, 6.699, 23.793], [3.334, 5.479, 20.18], [3.505, 5.325, 22.326], [5.256, 7.988, 23.425], [0.216, 2.779, 19.336], [1.593, 6.805, 13.943], [3.396, 8.355, 16.934], [5.426, 3.189, 18.156], [0.01, 0.075, 22.326], [0.915, 7.794, 17.853], [7.101, 2.937, 20.023], [0.004, 3.89, 23.85], [5.255, 9.455, 22.037], [10.466, 9.395, 18.629], [5.32, 1.791, 19.752], [1.574, 7.743, 15.89], [8.865, 6.859, 19.77], [1.777, 1.596, 19.744], [8.519, 8.597, 18.722], [0.007, 6.701, 23.793], [3.507, 1.45, 23.799], [1.757, 4.204, 22.035], [5.028, 2.105, 16.334], [1.99, 2.759, 15.38], [8.758, 9.459, 22.033], [1.758, 1.477, 21.845], [8.759, 6.73, 21.839], [8.756, 2.738, 23.42], [0.007, 9.142, 23.851], [8.837, 1.834, 19.654], [7.003, 3.888, 23.846], [5.253, 1.476, 21.839], [7.007, 1.449, 23.79], [5.202, 7.421, 16.879], [1.723, 6.771, 19.683], [5.256, 6.727, 21.841], [0.037, 8.126, 20.144], [5.254, 2.738, 23.42], [8.755, 4.207, 22.032], [8.762, 1.479, 21.837], [0.006, 5.324, 22.325], [1.759, 6.726, 21.841], [7.006, 0.072, 22.324], [0.415, 9.257, 15.631], [3.506, 3.891, 23.852], [10.254, 8.79, 12.931], [7.005, 5.324, 22.324], [3.506, 0.073, 22.33], [10.433, 5.543, 20.027], [1.902, 0.834, 14.678], [6.634, 8.71, 16.45], [7.197, 5.665, 20.215], [3.681, 0.391, 20.183], [1.759, 9.453, 22.033], [8.757, 7.991, 23.421], [2.872, 8.275, 19.822], [3.506, 6.699, 23.796], [0.006, 1.449, 23.796], [5.254, 4.205, 22.03], [1.968, 5.35, 18.023], [7.007, 9.14, 23.85], [7.025, 0.382, 19.927], [8.858, 4.226, 14.192], [5.403, 8.548, 18.721], [9.135, 0.872, 14.73], [0.13, 10.423, 13.975], [2.635, 0.791, 10.88], [4.418, 6.298, 15.376], [6.956, 9.735, 18.157], [0.231, 6.009, 15.955], [8.56, 3.189, 17.958], [8.57, 5.765, 18.062], [7.777, 8.066, 12.306], [1.787, 0.092, 18.346], [0.21, 2.894, 16.331], [5.114, 8.258, 12.686], [5.148, 0.614, 17.949], [0.108, 5.361, 14.094], [2.904, 8.876, 14.333], [10.415, 4.604, 17.818], [8.825, 0.556, 17.886], [3.627, 9.565, 18.618], [3.305, 7.382, 12.891], [10.08, 3.545, 11.338], [3.04, 2.828, 17.11], [3.436, 2.83, 19.773], [8.863, 1.971, 16.297], [5.365, 5.665, 17.94]]}, "structure_after_r2SCAN": {"cell_angstrom": [10.5, 10.5, 29.0], "elements": "O O O O O O O O O Si O O Si Si O Si Si Si O O O O O O O Si O O O O O Si O O O O O O O O O O Si Si Si O Si O O O Si O O O Si Si O O Si Si Si O Si O Si Si O O Si O Si Si O Hf O O Hf Hf Hf O O Hf Hf O O O O Hf O O O O Hf Hf Hf Hf Hf O O O O Hf Hf O O O Hf O Hf O O O Hf Hf O O Hf O O Hf O Hf O O O Hf Hf O O O O O O Hf O O O O O O O O O O Sn Lu O Sn O O O O O O O O Sn O Lu O Sn Sn O O O Sn O", "tags": "01101110110101000101001000100111001000011100110111111101000100000100111121112212122111121122111111222112222212221121222222121221111122122212111111111111111111111111111", "positions_angstrom": [[2.528, 2.356, 7.686], [3.668, 0.357, 12.505], [7.802, 4.673, 11.887], [9.384, 2.866, 5.413], [4.423, 0.726, 15.053], [8.8, 1.744, 12.032], [9.719, 0.632, 10.162], [5.701, 1.542, 8.071], [4.086, 2.022, 10.089], [2.454, 8.373, 9.581], [9.777, 0.232, 5.683], [2.516, 7.739, 11.046], [1.121, 2.605, 8.46], [7.47, 4.026, 13.362], [4.651, 5.591, 5.143], [5.046, 5.304, 8.297], [5.757, 1.38, 6.458], [10.163, 9.731, 9.586], [10.267, 6.33, 7.498], [6.702, 2.614, 13.041], [6.161, 8.542, 7.801], [0.676, 4.146, 8.303], [1.475, 3.922, 13.692], [8.3, 8.687, 6.131], [2.06, 7.514, 8.284], [2.782, 2.344, 6.067], [6.773, 10.495, 12.208], [6.246, 7.569, 5.358], [6.214, 5.723, 7.266], [9.714, 8.394, 10.414], [1.364, 9.656, 9.613], [9.234, 4.869, 11.205], [2.756, 3.814, 5.379], [6.211, 10.37, 5.984], [6.705, 2.009, 10.441], [10.495, 1.789, 7.618], [9.468, 9.701, 8.137], [2.093, 6.323, 5.974], [4.251, 1.66, 5.845], [3.898, 9.104, 9.27], [1.141, 2.128, 9.997], [6.261, 8.692, 10.343], [6.706, 8.83, 6.304], [8.045, 3.649, 5.999], [6.477, 8.916, 11.939], [6.396, 4.97, 14.125], [3.29, 5.213, 5.962], [7.039, 2.394, 15.715], [4.183, 3.758, 14.781], [4.852, 6.67, 9.194], [7.214, 1.535, 11.907], [5.538, 4.023, 9.14], [0.79, 1.033, 12.204], [9.852, 6.231, 12.108], [1.117, 7.121, 7.013], [3.383, 10.564, 14.028], [1.428, 1.684, 5.418], [7.371, 4.934, 5.171], [9.78, 4.975, 8.265], [10.227, 1.847, 11.209], [6.162, 5.963, 5.66], [6.855, 2.518, 6.023], [9.676, 9.382, 6.566], [8.59, 4.231, 7.439], [10.389, 1.69, 5.987], [5.323, 8.238, 9.136], [3.717, 4.89, 7.492], [0.492, 8.458, 6.321], [4.769, 5.158, 14.11], [9.163, 5.391, 9.695], [5.479, 2.409, 9.446], [9.408, 7.937, 11.944], [3.679, 9.387, 23.474], [7.197, 4.79, 18.265], [10.584, 0.61, 19.75], [4.155, 5.544, 12.665], [1.93, 2.986, 23.043], [1.931, 8.235, 23.041], [3.826, 4.671, 18.173], [7.182, 6.946, 23.41], [3.511, 5.718, 19.795], [3.68, 5.571, 21.943], [5.431, 8.234, 23.042], [0.39, 3.027, 19.01], [1.751, 6.789, 13.8], [3.544, 8.5, 16.634], [5.57, 3.434, 17.805], [0.184, 0.322, 21.942], [1.057, 7.917, 17.593], [7.266, 3.179, 19.65], [0.178, 4.137, 23.467], [5.429, 9.702, 21.654], [10.626, 9.644, 18.208], [5.494, 2.046, 19.415], [1.709, 7.808, 15.693], [9.043, 7.13, 19.405], [1.969, 1.841, 19.341], [8.683, 8.84, 18.33], [0.181, 6.947, 23.41], [3.682, 1.697, 23.416], [1.931, 4.451, 21.652], [5.172, 2.272, 16.073], [2.144, 2.834, 15.17], [8.933, 9.706, 21.65], [1.933, 1.724, 21.462], [8.934, 6.976, 21.456], [8.93, 2.984, 23.036], [0.181, 9.389, 23.467], [9.006, 2.06, 19.291], [7.178, 4.135, 23.463], [5.427, 1.722, 21.456], [7.182, 1.696, 23.407], [5.377, 7.649, 16.5], [1.91, 7.03, 19.338], [5.43, 6.974, 21.458], [0.198, 8.402, 19.772], [5.429, 2.985, 23.037], [8.93, 4.454, 21.648], [8.936, 1.726, 21.454], [0.18, 5.57, 21.941], [1.933, 6.973, 21.458], [7.181, 0.319, 21.941], [0.517, 9.37, 15.608], [3.681, 4.138, 23.469], [10.316, 8.762, 12.952], [7.18, 5.571, 21.941], [3.681, 0.32, 21.947], [10.616, 5.795, 19.655], [1.99, 0.909, 14.522], [6.797, 8.941, 16.072], [7.358, 5.923, 19.84], [3.851, 0.632, 19.797], [1.933, 9.699, 21.65], [8.932, 8.237, 23.038], [3.091, 8.5, 19.509], [3.68, 6.946, 23.413], [0.181, 1.696, 23.413], [5.428, 4.452, 21.647], [2.178, 5.594, 17.581], [7.181, 9.387, 23.467], [7.197, 0.61, 19.574], [8.911, 4.088, 14.209], [5.591, 8.771, 18.321], [9.238, 0.957, 14.57], [0.223, 10.447, 13.917], [2.686, 0.772, 10.781], [4.445, 6.516, 14.994], [7.141, 9.988, 17.774], [0.241, 6.157, 15.714], [8.73, 3.454, 17.608], [8.73, 6.018, 17.718], [7.84, 8.046, 12.28], [1.974, 0.277, 17.979], [0.394, 3.08, 16.087], [5.213, 8.337, 12.733], [5.35, 0.833, 17.632], [0.228, 5.368, 13.937], [2.89, 8.993, 14.125], [10.578, 4.836, 17.577], [8.948, 0.826, 17.52], [3.81, 9.774, 18.279], [3.435, 7.4, 12.816], [10.196, 3.588, 11.293], [3.135, 2.914, 16.924], [3.623, 3.086, 19.479], [8.996, 2.317, 15.916], [5.538, 5.9, 17.524]]}, "run_times": ["melt and quench of 2 cells with the learned potential PET-MAD, 64 runs (167 atoms): 2,305 to 6,877 s each on 4 vCPUs (AMD EPYC, Intel Xeon).", "r²SCAN relaxation, 128 runs (167 atoms): 154 to 1,148 s each on 16 vCPUs (AMD EPYC, Intel Xeon).", "HSE06 single point, 4 runs (167 atoms): 559 to 958 s each on 16 vCPUs (AMD EPYC, Intel Xeon)."]}